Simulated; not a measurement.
{"formula": "Sc2ZrSnB", "space_group": "P4/mmm", "property": "orbital make-up of the electronic states", "method": {"name": "r²SCAN, with Löwdin's projections of the states", "program": "our DFT code", "known_error": "In our tests on 61 crystals, our DFT code and VASP agreed within 0.05 eV on a centre and 1 point on a share nine times in ten, but another choice of orbitals often changes a share by 10 to 60% of itself, and typically moves a centre by 0.1 eV, or by 0.3 for an early metal's d and 0.7 for a metal's p."}, "notes": ["Our DFT code projects the states on free atoms' orbitals, made orthogonal by Löwdin's method, and our own script averages over energy, so counts and shares are approximate.", "A shell's centre is the mean energy of the middle 80% of its filled states, over all its element's atoms, and its marks are the means around their 10% and 90% points. Its count includes its share of the bonds, so a formally empty shell has one too.", "Energies are from the Fermi level, and states are counted down to −17 eV. A shell may have gaps between its marks, so its centre is a mean and needn't be a level. Weight in a distant band can pull a mark far out, and the centre too.", "Densities of states are of both spins, and are converged to about 5%, except beside narrow peaks and in dips. Those at the Fermi level are averaged over about 0.1 eV, so beside a steep edge they take in its tail.", "The rest of the states lies in shells that aren't named, such as most elements' outer s, or in no orbital, as between the atoms. Most metals' empty p shells aren't projected on, so their neighbours' counts and shares take in part of that weight.", "The d shell of Sc is wide enough to take in part of the neighbours' states, so its weight in the filled states and at the Fermi level can be too high.", "These states are calculated without spin–orbit coupling, which would split Sn 5p."], "structure": {"cell": {"a": 4.621, "c": 4.665}, "sites": [["Sc", "2e", 0, 0.5, 0.5], ["Zr", "1a", 0, 0, 0], ["Sn", "1c", 0.5, 0.5, 0], ["B", "1b", 0, 0, 0.5]], "relaxed_in": "r²SCAN", "starting_structure": "a calculated one from the Alexandria database"}, "values": {"filled_shells": {"Sc 3d": {"electrons_per_atom": 1.8, "centre_eV": -1.92, "lower_mark_eV": -5.5, "upper_mark_eV": -0.5}, "Zr 4d": {"electrons_per_atom": 3.0, "centre_eV": -2.13, "lower_mark_eV": -5.5, "upper_mark_eV": -0.5}, "Sn 5s": {"electrons_per_atom": 1.4, "centre_eV": -7.76, "lower_mark_eV": -8.5, "upper_mark_eV": -6.4}, "Sn 5p": {"electrons_per_atom": 3.3, "centre_eV": -2.52, "lower_mark_eV": -3.8, "upper_mark_eV": -1.5}, "B 2p": {"electrons_per_atom": 2.7, "centre_eV": -2.05, "lower_mark_eV": -3.8, "upper_mark_eV": -1.0}}, "states_at_the_fermi_level_per_eV_per_atom": 0.42, "mean_states_per_eV_per_atom_in_ranges_from_the_fermi_level": {"−1.5 to 0 eV": 0.49, "−0.3 to 0 eV": 0.39, "0 to 0.3 eV": 0.48, "0 to 1.5 eV": 0.81}, "shares_at_the_fermi_level_percent": {"Sc 3d": 48, "Zr 4d": 40, "B 2p": 5, "Sn 5p": 1, "the rest": 5}, "states_at_the_fermi_level_per_eV_per_atom_of_its_element": {"Sc 3d": 0.5, "Zr 4d": 0.83, "Sn 5s": 0.002, "Sn 5p": 0.022, "B 2p": 0.11}}, "ground_state": {"method": "r²SCAN", "program": "our DFT code", "energy_above_hull_meV_per_atom": 76, "magnetic_order": "none"}, "notes_on_the_results": {"notes": ["Within 1.5 eV of the Fermi level the density of states, per eV and atom and averaged over about 0.1 eV, is highest (1.67) at +1.45 eV. Within 1.5 eV of the Fermi level it is lowest (0.17) at −0.60 eV."]}, "run_times": {"this_property": ["Our DFT code, r²SCAN single point with density of states (5 atoms, 8×8×8 k-mesh, 14×14×14 k-mesh for the density of states): 61 s on 4 vCPUs (Intel Xeon)."]}}